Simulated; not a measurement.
{"material": "Nb₃Sn on Ga₂AsP(001)", "family": "metallic compounds on III–V and II–VI semiconductors", "design": {"semiconductor": "Ga2AsP", "face": "(001)", "contact": "Nb3Sn"}, "name": "Nb₃Sn on Ga₂AsP(001)", "semiconductor": "Ga2AsP", "semiconductor_face": "(001)", "contact": "Nb3Sn", "contact_structure": "relaxed from COD 1523423", "contact_space_group": "Pm-3n", "spin": "none, so any magnetic order is left out", "terminating_element": null, "segregated_element": null, "method": "Periodic cells of alternating semiconductor and contact, each with two interfaces and its own orientation of the contact, which takes the strain. The learned potential PET-MAD chose each cell's endings and arrangement. Our DFT code then relaxed all but the semiconductor's middle in r²SCAN (PAW, 480 eV). A barrier joins r²SCAN's Fermi level to the bulk's HSE06 band edges through the electrostatic potential in that middle, with spin–orbit coupling in the valence edge. It and the interface energy are means of the cell's two interfaces. The interface energy is against the bulk semiconductor and the strained contact, whose strain energy is the learned potential's, at the chemical potentials given, which are in the middle of any range that is left free, and against the pure element for any added atoms. That with no reservoir has each cell at the potentials that favour it least, of those that the two crystals allow with the difference between the two mixed elements held as given. A relaxation has settled once its forces are under 0.12 eV/Å and the next step promises under 0.03 eV, or once they are under 0.35 eV/Å and two steps have gained under 0.03 eV.", "check_against_measurements": {"summary": "This method failed its comparison with measurements on such contacts. Against 47 published barriers of cleanly laid contacts on III–V crystals, nearly all pure metals and two on an antimony-covered face, it was 0.30 eV off (root mean square), and 0.19 eV too low on average. The difference between two contacts on one crystal was 0.22 eV off, which is worse than the 0.17 eV of predicting none, though the difference between two semiconductors under one metal did beat that. These compounds, the ordered alloys and interface energies are unchecked. So these values are this method's, and aren't known to be a real contact's.", "properties": {}}, "notes": ["arsenic's chemical potential is against its layers as r²SCAN relaxed them, which lie much further apart than in grey arsenic", "every interface is clean and at 0 K; the search lets the outer 3 to 4 Å of each crystal mix, which for a reactive metal can take up most or all of the contact, as that may be only 11 Å thick", "the search is short and can miss the lowest arrangement, and the barriers have no image lowering or band bending", "the k-mesh is shifted to leave out the zone's centre, so states at a band's very edge aren't sampled; a negative barrier means that the Fermi level lies in the band, and its size is rough", "VASP supplied the band edges' small steps from the k-mesh to the true extrema, and the spin–orbit shift", "the two mixed elements' chemical potentials differ as the energies of formation of GaAs and GaP do, or as nearly as the contact allows", "Ga₂AsP is an ordered crystal, which stands for the alloy with equal parts"], "caution": "Some of these results are doubtful; see the notes after them.", "electron_barrier_eV": 0.78, "hole_barrier_eV": 1.03, "hse06_band_gap_eV": 1.81, "interface_energy_J_per_m2": 0.62, "interface_energy_with_no_reservoir_J_per_m2": 0.94, "values_are": "means over the cells", "cells_without_a_result": 0, "barrier_standard_error_eV": 0.23, "barrier_standard_error_is": "from these cells' scatter", "chemical_potentials_against_the_elements_eV": {"Ga": -0.44, "As": -0.44, "P": -0.59, "Nb": -0.17, "Sn": -0.51}, "cells": [{"contact_face": "(210)", "contact_strains_percent": [4.8, -6.3], "area_angstrom2": 61.8, "formula": "As20Ga36Nb36P21Sn10", "electron_barrier_eV": 1.01, "hole_barrier_eV": 0.8, "interface_energy_J_per_m2": 0.44, "rough_electron_barriers_at_the_semiconductors_upper_and_lower_faces_from_the_field_in_its_middle_eV": [1.15, 0.87], "k_mesh": [6, 2, 1], "largest_force_eV_per_angstrom": 0.089, "relaxation_settled": true, "thickest_mixed_layer_angstrom": 2.4, "contact_atoms": 46, "contact_atoms_over_3.6_angstrom_from_the_semiconductors": 25, "structure_from_the_learned_potential": {"lattice_angstrom": [[3.93, 3.931, 0.0], [-7.861, 7.861, 0.0], [1.023, -1.699, 40.446]], "species": ["Nb", "Nb", "Nb", "Nb", "Sn", "Nb", "Nb", "Sn", "Nb", "P", "Nb", "Nb", "Nb", "Nb", "P", "P", "P", "Nb", "Ga", "Ga", "Ga", "Ga", "As", "As", "As", "As", "Ga", "Ga", "Ga", "Ga", "P", "P", "P", "P", "Ga", "Ga", "Ga", "Ga", "As", "As", "As", "As", "Ga", "Ga", "Ga", "Ga", "P", "P", "P", "P", "Ga", "Ga", "Ga", "Ga", "As", "As", "As", "As", "Ga", "Ga", "Ga", "Ga", "P", "P", "P", "P", "Ga", "Ga", "Ga", "Ga", "As", "As", "As", "As", "Ga", "Ga", "Ga", "Ga", "P", "P", "P", "P", "Ga", "Ga", "Ga", "Ga", "As", "As", "As", "As", "Nb", "P", "Nb", "Nb", "Nb", "Sn", "Nb", "Nb", "Sn", "Nb", "Nb", "Nb", "Sn", "Nb", "Nb", "Nb", "Sn", "Nb", "Nb", "Nb", "Nb", "Sn", "Nb", "Nb", "Sn", "Nb", "Nb", "Nb", "Nb", "Sn", "Nb", "Nb", "Sn"], "cartesian_positions_angstrom": [[1.316, 3.653, -16.615], [-5.707, 6.85, -16.204], [-2.798, 5.835, -16.093], [-0.791, 7.852, -16.097], [0.112, 0.919, -16.05], [-1.88, 2.994, -15.763], [-4.915, 9.906, -15.608], [-0.19, 5.276, -14.756], [-3.12, 8.182, -14.294], [-4.844, 5.696, -14.207], [0.536, 2.539, -13.642], [2.431, 4.432, -13.583], [-6.392, 7.672, -13.602], [-2.662, 5.095, -13.367], [-1.941, 2.821, -13.156], [-4.705, 9.847, -13.149], [-2.153, 7.135, -12.187], [-2.157, 9.542, -11.826], [0.751, 4.054, -11.329], [-0.073, 0.201, -11.296], [-4.47, 7.848, -11.286], [-3.816, 3.831, -11.273], [-3.947, 9.881, -9.792], [0.104, 2.12, -9.787], [0.099, 5.849, -9.792], [-4.11, 5.835, -9.732], [-1.966, 5.857, -8.407], [-1.886, 2.017, -8.33], [1.946, 1.978, -8.268], [-2.033, 9.786, -8.202], [-1.989, 7.79, -6.971], [-5.901, 7.863, -6.943], [2.0, 3.968, -6.971], [-1.969, 3.949, -6.976], [-3.93, 3.931, -5.61], [-3.93, 7.862, -5.61], [0.0, 0.0, -5.61], [0.0, 3.931, -5.61], [-3.93, 5.896, -4.171], [-3.93, 9.827, -4.171], [0.0, 1.965, -4.171], [0.0, 5.896, -4.171], [-1.965, 9.827, -2.731], [-5.896, 9.827, -2.731], [1.965, 5.896, -2.731], [-1.965, 5.896, -2.731], [-1.965, 7.862, -1.39], [-5.896, 7.862, -1.39], [1.965, 3.931, -1.39], [-1.965, 3.931, -1.39], [-3.93, 3.931, -0.048], [-3.93, 7.862, -0.048], [0.0, 0.0, -0.048], [0.0, 3.931, -0.048], [-3.93, 5.896, 1.39], [-3.93, 9.827, 1.39], [0.0, 1.965, 1.39], [0.0, 5.896, 1.39], [-1.965, 9.827, 2.83], [-5.896, 9.827, 2.83], [1.965, 5.896, 2.83], [-1.965, 5.896, 2.83], [-1.965, 7.862, 4.172], [-5.896, 7.862, 4.172], [1.965, 3.931, 4.172], [-1.965, 3.931, 4.172], [-3.93, 3.931, 5.513], [-3.93, 7.862, 5.513], [0.0, 0.0, 5.513], [0.0, 3.931, 5.513], [-3.916, 5.893, 6.943], [-3.935, 9.831, 6.956], [-0.021, 1.965, 6.948], [0.006, 5.891, 6.97], [-5.876, 5.904, 8.37], [1.938, 1.988, 8.375], [-1.968, 5.88, 8.403], [1.971, 5.878, 8.428], [-5.904, 7.883, 9.694], [-1.972, 7.872, 9.715], [-1.96, 3.915, 9.771], [1.959, 3.904, 9.779], [-3.956, 7.933, 11.025], [-3.897, 11.67, 11.076], [-0.022, 7.863, 11.078], [-0.004, 3.947, 11.163], [-4.018, 5.974, 12.418], [-0.062, 1.838, 12.525], [-3.746, 9.764, 12.685], [0.016, 5.943, 12.696], [-2.259, 6.911, 14.11], [0.962, 3.589, 14.29], [-5.622, 5.96, 14.479], [-1.689, 1.796, 14.568], [-6.548, 8.964, 14.708], [-3.428, 4.142, 14.828], [-4.558, 10.902, 14.878], [-0.728, 5.246, 15.326], [-4.003, 8.258, 15.893], [0.732, 3.528, 16.709], [-1.369, 7.77, 17.071], [-6.291, 6.652, 17.064], [-0.422, 0.841, 17.184], [-3.355, 5.79, 17.162], [-2.405, 2.84, 17.145], [-5.499, 9.858, 17.792], [-0.806, 5.198, 18.357], [-3.93, 8.28, 18.919], [-3.092, 3.544, 19.52], [-0.221, 2.579, 19.59], [1.77, 4.57, 19.6], [-5.128, 5.54, 19.53], [-7.136, 7.543, 19.596], [-2.388, 6.736, 20.151], [-5.521, 9.861, 20.801], [-0.733, 5.09, 21.331], [0.038, 0.37, 22.015], [-4.941, 7.289, 21.96], [-2.935, 9.294, 21.951], [-1.93, 2.361, 22.004], [-3.954, 4.359, 21.929], [0.787, 3.573, 22.698], [-2.321, 6.682, 23.086]]}, "structure_relaxed_in_r2scan": {"lattice_angstrom": [[3.93, 3.931, 0.0], [-7.861, 7.861, 0.0], [1.037, -1.66, 40.422]], "species": ["Nb", "Nb", "Nb", "Nb", "Sn", "Nb", "Nb", "Sn", "Nb", "P", "Nb", "Nb", "Nb", "Nb", "P", "P", "P", "Nb", "Ga", "Ga", "Ga", "Ga", "As", "As", "As", "As", "Ga", "Ga", "Ga", "Ga", "P", "P", "P", "P", "Ga", "Ga", "Ga", "Ga", "As", "As", "As", "As", "Ga", "Ga", "Ga", "Ga", "P", "P", "P", "P", "Ga", "Ga", "Ga", "Ga", "As", "As", "As", "As", "Ga", "Ga", "Ga", "Ga", "P", "P", "P", "P", "Ga", "Ga", "Ga", "Ga", "As", "As", "As", "As", "Ga", "Ga", "Ga", "Ga", "P", "P", "P", "P", "Ga", "Ga", "Ga", "Ga", "As", "As", "As", "As", "Nb", "P", "Nb", "Nb", "Nb", "Sn", "Nb", "Nb", "Sn", "Nb", "Nb", "Nb", "Sn", "Nb", "Nb", "Nb", "Sn", "Nb", "Nb", "Nb", "Nb", "Sn", "Nb", "Nb", "Sn", "Nb", "Nb", "Nb", "Nb", "Sn", "Nb", "Nb", "Sn"], "cartesian_positions_angstrom": [[1.342, 3.582, -16.648], [-5.679, 6.822, -16.149], [-2.738, 5.782, -16.084], [-0.717, 7.822, -16.035], [0.109, 0.864, -16.029], [-1.859, 2.922, -15.765], [-4.932, 9.834, -15.56], [-0.147, 5.189, -14.813], [-3.208, 7.997, -14.156], [-4.835, 5.647, -14.145], [0.504, 2.468, -13.577], [2.406, 4.347, -13.562], [-6.343, 7.617, -13.535], [-2.6, 5.012, -13.375], [-1.996, 2.714, -13.136], [-4.669, 9.794, -13.136], [-2.113, 7.029, -12.112], [-2.05, 9.439, -11.744], [0.715, 4.034, -11.308], [-0.03, 0.168, -11.254], [-4.497, 7.9, -11.321], [-3.738, 3.878, -11.23], [-3.955, 9.881, -9.773], [0.09, 2.096, -9.766], [0.106, 5.863, -9.783], [-4.081, 5.91, -9.706], [-1.93, 5.868, -8.386], [-1.89, 2.003, -8.307], [1.938, 1.965, -8.251], [-2.027, 9.805, -8.212], [-1.982, 7.808, -6.966], [-5.905, 7.865, -6.923], [1.992, 3.955, -6.954], [-1.967, 3.949, -6.966], [-3.93, 3.931, -5.61], [-3.93, 7.862, -5.61], [0.0, 0.0, -5.61], [0.0, 3.931, -5.61], [-3.93, 5.896, -4.171], [-3.93, 9.827, -4.171], [0.0, 1.965, -4.171], [0.0, 5.896, -4.171], [-1.965, 9.827, -2.731], [-5.896, 9.827, -2.731], [1.965, 5.896, -2.731], [-1.965, 5.896, -2.731], [-1.965, 7.862, -1.39], [-5.896, 7.862, -1.39], [1.965, 3.931, -1.39], [-1.965, 3.931, -1.39], [-3.93, 3.931, -0.048], [-3.93, 7.862, -0.048], [0.0, 0.0, -0.048], [0.0, 3.931, -0.048], [-3.93, 5.896, 1.39], [-3.93, 9.827, 1.39], [0.0, 1.965, 1.39], [0.0, 5.896, 1.39], [-1.965, 9.827, 2.83], [-5.896, 9.827, 2.83], [1.965, 5.896, 2.83], [-1.965, 5.896, 2.83], [-1.965, 7.862, 4.172], [-5.896, 7.862, 4.172], [1.965, 3.931, 4.172], [-1.965, 3.931, 4.172], [-3.93, 3.931, 5.513], [-3.93, 7.862, 5.513], [0.0, 0.0, 5.513], [0.0, 3.931, 5.513], [-3.912, 5.895, 6.939], [-3.942, 9.831, 6.948], [-0.026, 1.966, 6.941], [0.011, 5.892, 6.964], [-5.88, 5.897, 8.352], [1.93, 1.998, 8.368], [-1.959, 5.883, 8.399], [1.972, 5.877, 8.431], [-5.915, 7.88, 9.668], [-1.953, 7.879, 9.702], [-1.954, 3.922, 9.759], [1.949, 3.906, 9.783], [-3.956, 7.94, 10.973], [-3.889, 11.65, 11.068], [-0.006, 7.907, 11.077], [-0.019, 3.957, 11.186], [-3.994, 6.003, 12.404], [-0.101, 1.829, 12.532], [-3.758, 9.719, 12.662], [-0.054, 6.003, 12.68], [-2.242, 6.931, 14.09], [0.909, 3.583, 14.247], [-5.631, 5.953, 14.458], [-1.732, 1.856, 14.584], [-6.533, 8.958, 14.739], [-3.443, 4.159, 14.844], [-4.546, 10.935, 14.779], [-0.72, 5.248, 15.323], [-3.972, 8.291, 15.911], [0.713, 3.533, 16.672], [-1.385, 7.78, 17.122], [-6.243, 6.678, 17.06], [-0.421, 0.815, 17.139], [-3.373, 5.789, 17.163], [-2.354, 2.85, 17.147], [-5.521, 9.87, 17.77], [-0.793, 5.209, 18.373], [-3.91, 8.262, 18.902], [-3.071, 3.539, 19.514], [-0.203, 2.565, 19.564], [1.792, 4.581, 19.583], [-5.11, 5.55, 19.558], [-7.136, 7.538, 19.57], [-2.369, 6.748, 20.166], [-5.481, 9.84, 20.765], [-0.703, 5.099, 21.346], [0.074, 0.381, 21.989], [-4.906, 7.267, 21.979], [-2.904, 9.26, 21.974], [-1.904, 2.356, 21.993], [-3.918, 4.363, 21.965], [0.83, 3.561, 22.644], [-2.27, 6.671, 23.137]]}}, {"contact_face": "(100)", "contact_strains_percent": [4.8, 4.8], "area_angstrom2": 61.8, "formula": "As20Ga36Nb42P20Sn14", "electron_barrier_eV": 0.55, "hole_barrier_eV": 1.25, "interface_energy_J_per_m2": 0.79, "k_mesh": [4, 4, 1], "largest_force_eV_per_angstrom": 0.068, "relaxation_settled": true, "thickest_mixed_layer_angstrom": 0.2, "contact_atoms": 56, "contact_atoms_over_3.6_angstrom_from_the_semiconductors": 38, "structure_from_the_learned_potential": {"lattice_angstrom": [[7.861, 0.0, 0.0], [0.0, 7.861, 0.0], [3.481, 0.456, 44.135]], "species": ["Sn", "Nb", "Nb", "Nb", "Nb", "Sn", "Nb", "Nb", "Nb", "Nb", "Sn", "Sn", "Nb", "Nb", "P", "P", "Nb", "P", "P", "Ga", "Ga", "Ga", "Ga", "As", "As", "As", "As", "Ga", "Ga", "Ga", "Ga", "P", "P", "P", "P", "Ga", "Ga", "Ga", "Ga", "As", "As", "As", "As", "Ga", "Ga", "Ga", "Ga", "P", "P", "P", "P", "Ga", "Ga", "Ga", "Ga", "As", "As", "As", "As", "Ga", "Ga", "Ga", "Ga", "P", "P", "P", "P", "Ga", "Ga", "Ga", "Ga", "As", "As", "As", "As", "Ga", "Ga", "Ga", "Ga", "P", "P", "P", "P", "Ga", "Ga", "Ga", "Ga", "As", "As", "Nb", "As", "As", "Nb", "Nb", "Sn", "Sn", "Nb", "Nb", "Nb", "Nb", "Sn", "Nb", "Nb", "Nb", "Nb", "Sn", "Nb", "Nb", "Sn", "Sn", "Nb", "Nb", "Nb", "Nb", "Nb", "Nb", "Nb", "Nb", "Nb", "Nb", "Sn", "Sn", "Nb", "Nb", "Sn", "Sn", "Nb", "Nb", "Nb", "Nb", "Nb", "Nb"], "cartesian_positions_angstrom": [[7.119, 2.707, -16.971], [4.196, 1.698, -16.898], [0.279, 5.644, -16.884], [2.173, 3.746, -16.889], [6.084, 7.658, -16.873], [3.193, 6.661, -16.851], [5.13, 4.704, -15.375], [1.192, 0.786, -15.323], [0.209, 3.852, -14.536], [6.039, 1.809, -14.481], [3.167, 2.71, -14.398], [7.084, 6.644, -14.378], [2.154, 5.72, -14.326], [4.177, 7.689, -14.287], [1.925, 7.767, -12.894], [5.949, 3.776, -12.879], [0.208, 1.914, -12.692], [5.972, 0.207, -12.478], [1.891, 4.028, -12.438], [3.858, 0.04, -11.305], [4.037, 3.954, -11.303], [7.699, 4.02, -11.105], [0.079, 7.704, -11.083], [3.932, 5.925, -9.847], [3.933, 1.987, -9.835], [0.031, 1.929, -9.7], [7.824, 5.856, -9.613], [5.859, 1.947, -8.335], [2.022, 1.977, -8.308], [2.033, 5.871, -8.301], [5.796, 5.926, -8.266], [5.883, 0.016, -6.953], [5.881, 3.923, -6.983], [1.978, 7.853, -6.983], [1.979, 3.925, -6.96], [0.0, 0.0, -5.61], [7.861, 3.931, -5.61], [3.93, 7.862, -5.61], [3.93, 3.931, -5.61], [0.0, 1.965, -4.171], [0.0, 5.896, -4.171], [3.93, 1.965, -4.171], [3.93, 5.896, -4.171], [5.896, 1.965, -2.731], [5.896, 5.896, -2.731], [1.965, 1.965, -2.731], [1.965, 5.896, -2.731], [5.896, 0.0, -1.39], [5.896, 3.931, -1.39], [1.965, 7.862, -1.39], [1.965, 3.931, -1.39], [0.0, 0.0, -0.048], [7.861, 3.931, -0.048], [3.93, 7.862, -0.048], [3.93, 3.931, -0.048], [0.0, 1.965, 1.39], [0.0, 5.896, 1.39], [3.93, 1.965, 1.39], [3.93, 5.896, 1.39], [5.896, 1.965, 2.83], [5.896, 5.896, 2.83], [1.965, 1.965, 2.83], [1.965, 5.896, 2.83], [5.896, 0.0, 4.172], [5.896, 3.931, 4.172], [1.965, 7.862, 4.172], [1.965, 3.931, 4.172], [0.0, 0.0, 5.513], [7.861, 3.931, 5.513], [3.93, 7.862, 5.513], [3.93, 3.931, 5.513], [-0.014, 1.972, 6.957], [-0.011, 5.887, 6.978], [3.932, 1.974, 6.975], [3.955, 5.887, 6.95], [1.993, 5.818, 8.349], [1.945, 2.019, 8.374], [5.902, 1.996, 8.407], [5.883, 5.888, 8.429], [1.938, 7.831, 9.624], [5.846, 0.028, 9.75], [5.924, 3.935, 9.791], [1.992, 3.929, 9.807], [0.103, 7.74, 10.999], [3.748, 0.074, 11.043], [3.978, 3.849, 11.132], [0.02, 4.021, 11.154], [0.138, 1.93, 12.444], [4.061, 5.91, 12.464], [5.891, 0.147, 12.648], [3.852, 1.977, 12.819], [7.777, 5.905, 12.858], [1.803, 2.154, 14.491], [3.734, 4.2, 14.507], [2.696, 7.12, 14.52], [6.65, 3.21, 14.517], [5.725, 6.064, 14.558], [7.749, 0.226, 14.62], [4.73, 1.199, 15.433], [0.783, 5.133, 15.542], [2.723, 3.178, 17.017], [3.709, 6.082, 16.996], [7.656, 2.186, 17.004], [5.616, 4.209, 17.014], [1.684, 0.285, 17.022], [6.631, 7.118, 17.073], [4.686, 1.232, 18.247], [0.761, 5.153, 18.256], [2.733, 7.118, 19.566], [6.654, 3.185, 19.568], [7.67, 0.278, 19.583], [3.741, 4.2, 19.558], [5.641, 6.103, 19.589], [1.716, 2.171, 19.566], [4.692, 1.221, 20.834], [0.76, 5.155, 20.833], [5.64, 4.206, 22.128], [1.709, 0.271, 22.128], [3.738, 6.103, 22.134], [7.67, 2.171, 22.132], [6.658, 7.117, 22.146], [2.726, 3.189, 22.12], [4.69, 1.225, 23.426], [0.762, 5.156, 23.434], [2.724, 7.125, 24.696], [6.655, 3.192, 24.688], [7.664, 0.276, 24.713], [3.747, 4.214, 24.671], [5.643, 6.116, 24.71], [1.705, 2.172, 24.669], [4.713, 1.209, 26.005], [0.764, 5.154, 26.014]]}, "structure_relaxed_in_r2scan": {"lattice_angstrom": [[7.861, 0.0, 0.0], [0.0, 7.861, 0.0], [3.633, 0.35, 44.082]], "species": ["Sn", "Nb", "Nb", "Nb", "Nb", "Sn", "Nb", "Nb", "Nb", "Nb", "Sn", "Sn", "Nb", "Nb", "P", "P", "Nb", "P", "P", "Ga", "Ga", "Ga", "Ga", "As", "As", "As", "As", "Ga", "Ga", "Ga", "Ga", "P", "P", "P", "P", "Ga", "Ga", "Ga", "Ga", "As", "As", "As", "As", "Ga", "Ga", "Ga", "Ga", "P", "P", "P", "P", "Ga", "Ga", "Ga", "Ga", "As", "As", "As", "As", "Ga", "Ga", "Ga", "Ga", "P", "P", "P", "P", "Ga", "Ga", "Ga", "Ga", "As", "As", "As", "As", "Ga", "Ga", "Ga", "Ga", "P", "P", "P", "P", "Ga", "Ga", "Ga", "Ga", "As", "As", "Nb", "As", "As", "Nb", "Nb", "Sn", "Sn", "Nb", "Nb", "Nb", "Nb", "Sn", "Nb", "Nb", "Nb", "Nb", "Sn", "Nb", "Nb", "Sn", "Sn", "Nb", "Nb", "Nb", "Nb", "Nb", "Nb", "Nb", "Nb", "Nb", "Nb", "Sn", "Sn", "Nb", "Nb", "Sn", "Sn", "Nb", "Nb", "Nb", "Nb", "Nb", "Nb"], "cartesian_positions_angstrom": [[7.04, 2.777, -16.945], [4.152, 1.762, -16.921], [0.253, 5.731, -16.902], [2.107, 3.844, -16.803], [6.003, 7.731, -16.808], [3.134, 6.735, -16.82], [5.018, 4.733, -15.359], [1.122, 0.809, -15.291], [0.196, 3.856, -14.505], [5.997, 1.827, -14.42], [3.144, 2.663, -14.388], [7.049, 6.604, -14.355], [2.08, 5.733, -14.298], [4.16, 7.685, -14.233], [1.886, 7.797, -12.913], [5.894, 3.823, -12.87], [0.217, 1.921, -12.682], [5.991, 0.17, -12.456], [1.871, 3.995, -12.421], [3.859, 0.044, -11.344], [4.02, 3.948, -11.329], [7.667, 4.061, -11.12], [0.07, 7.739, -11.046], [3.93, 5.928, -9.857], [3.924, 1.984, -9.838], [0.012, 1.98, -9.693], [7.843, 5.876, -9.602], [5.848, 1.948, -8.336], [2.01, 1.972, -8.317], [2.052, 5.87, -8.295], [5.794, 5.926, -8.278], [5.885, 0.017, -6.945], [5.88, 3.926, -6.974], [1.979, 7.856, -6.968], [1.982, 3.921, -6.95], [0.0, 0.0, -5.61], [7.861, 3.931, -5.61], [3.93, 7.862, -5.61], [3.93, 3.931, -5.61], [0.0, 1.965, -4.171], [0.0, 5.896, -4.171], [3.93, 1.965, -4.171], [3.93, 5.896, -4.171], [5.896, 1.965, -2.731], [5.896, 5.896, -2.731], [1.965, 1.965, -2.731], [1.965, 5.896, -2.731], [5.896, 0.0, -1.39], [5.896, 3.931, -1.39], [1.965, 7.862, -1.39], [1.965, 3.931, -1.39], [0.0, 0.0, -0.048], [7.861, 3.931, -0.048], [3.93, 7.862, -0.048], [3.93, 3.931, -0.048], [0.0, 1.965, 1.39], [0.0, 5.896, 1.39], [3.93, 1.965, 1.39], [3.93, 5.896, 1.39], [5.896, 1.965, 2.83], [5.896, 5.896, 2.83], [1.965, 1.965, 2.83], [1.965, 5.896, 2.83], [5.896, 0.0, 4.172], [5.896, 3.931, 4.172], [1.965, 7.862, 4.172], [1.965, 3.931, 4.172], [0.0, 0.0, 5.513], [7.861, 3.931, 5.513], [3.93, 7.862, 5.513], [3.93, 3.931, 5.513], [-0.017, 1.976, 6.949], [-0.019, 5.891, 6.973], [3.922, 1.977, 6.965], [3.943, 5.891, 6.944], [1.984, 5.822, 8.371], [1.935, 2.025, 8.391], [5.895, 2.012, 8.41], [5.868, 5.898, 8.435], [1.947, 7.842, 9.637], [5.868, 0.043, 9.733], [5.895, 3.949, 9.798], [1.964, 3.932, 9.817], [0.086, 7.728, 11.014], [3.807, 0.086, 11.013], [3.947, 3.863, 11.172], [-0.02, 4.029, 11.19], [0.139, 1.921, 12.441], [4.037, 5.946, 12.465], [5.893, 0.19, 12.737], [3.824, 1.945, 12.815], [7.804, 5.899, 12.875], [1.816, 2.095, 14.489], [3.69, 4.186, 14.477], [2.651, 7.108, 14.506], [6.599, 3.181, 14.536], [5.746, 5.994, 14.53], [7.73, 0.226, 14.648], [4.729, 1.154, 15.384], [0.823, 5.031, 15.538], [2.744, 3.103, 17.014], [3.729, 5.977, 16.934], [7.704, 2.095, 16.971], [5.622, 4.148, 17.078], [1.705, 0.23, 17.07], [6.624, 7.038, 17.078], [4.712, 1.179, 18.223], [0.814, 5.094, 18.226], [2.83, 7.023, 19.546], [6.747, 3.095, 19.558], [7.771, 0.205, 19.549], [3.83, 4.129, 19.523], [5.719, 5.979, 19.611], [1.8, 2.051, 19.582], [4.744, 1.182, 20.815], [0.808, 5.125, 20.833], [5.686, 4.192, 22.104], [1.741, 0.263, 22.098], [3.836, 6.031, 22.136], [7.763, 2.111, 22.137], [6.715, 7.089, 22.139], [2.798, 3.142, 22.103], [4.752, 1.177, 23.413], [0.823, 5.093, 23.407], [2.757, 7.122, 24.68], [6.675, 3.185, 24.684], [7.725, 0.278, 24.689], [3.792, 4.227, 24.635], [5.654, 6.104, 24.708], [1.714, 2.151, 24.661], [4.776, 1.147, 26.017], [0.851, 5.132, 26.013]]}}], "notes_on_the_results": {"notes": ["in cells 1 and 2 the two interfaces together are rich in the semiconductor's anions, as the search could choose among a face's endings and add atoms; a real contact with fewer to draw on could have another barrier", "in 1 of its 2 cells the two crystals have mixed, so the interface isn't abrupt: the barrier there is that of the mixed layer found, and not of the contact's own crystal and face, and the interface energy includes the heat of that reaction, as far as this thin cell and short search let it go", "the search could add or remove atoms at the chemical potentials given, as if from a reservoir, and the interface energy includes what that gained; had the two crystals been their only source, with pure elements left over or the alloy's proportions shifted, the same cells would give 0.94 J/m², or less if those elements reacted in turn", "along (001) this ordered alloy is a stack of pure planes, and the search tried only three of each face's four endings, so which parent compound's layer meets the contact, and a surplus of up to a plane, may come from that limit or from only a slight preference"]}, "run_times": ["structure search with the learned potential PET-MAD, 2 runs (123 to 132 atoms): 386 to 606 s each on 16 vCPUs (AMD EPYC, Intel Xeon).", "r²SCAN relaxation in our DFT code, 2 runs (123 to 132 atoms): 195 to 340 s each on 16 vCPUs (AMD EPYC).", "r²SCAN single point in our DFT code (123 atoms): 450 s on 16 vCPUs (AMD EPYC).", "r²SCAN single point in our DFT code (132 atoms): 264 s on 16 vCPUs (Intel Xeon)."]}